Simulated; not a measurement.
{"formula": "CsNbO(SO4)2", "space_group": "Pnma", "property": "lattice thermal conductivity", "of": {"temperature_K": 300}, "method": {"name": "harmonic phonons by finite displacements in r²SCAN", "program": "Our DFT code for the forces and phonopy 4.13 for the interpolation, with our own scripts for the force constants and sums", "known_error": "In our tests of r²SCAN, 11 of 136 crystals with a measured structure had an imaginary mode, and in 7 crystals whose lowest mode was at 20i to 73i cm⁻¹, VASP's lay within 9 cm⁻¹ of it."}, "notes": ["The remaining notes are on the crystal's structure and ground state.", "In a wide-gap oxide of Ti, V, Nb, Ta, Mo or W, the gap in r²SCAN is typically 0 to 15% below the measured edge of absorption, by our tests."], "caution": "Some of these results are doubtful; see the notes after them.", "values": {"conductivity_W_per_m_K": null}, "structure": {"cell": {"a": 17.823, "b": 5.216, "c": 8.932}, "sites": [["Cs", "4c", 0.072, 0.25, 0.1535], ["Nb", "4c", 0.3151, 0.25, 0.0597], ["S", "4c", 0.0682, 0.25, 0.6267], ["S", "4c", 0.2979, 0.25, 0.4539], ["O", "4c", 0.0153, 0.25, 0.7485], ["O", "4c", 0.0394, 0.25, 0.477], ["O", "4c", 0.2649, 0.25, 0.3041], ["O", "4c", 0.3471, 0.25, 0.8809], ["O", "4c", 0.3785, 0.25, 0.4598], ["O", "8d", 0.1211, 0.0227, 0.6496], ["O", "8d", 0.2311, 0.5198, 0.0384]], "relaxed_in": "r²SCAN", "starting_structure": "a calculated one from the Materials Project"}, "ground_state": {"method": "r²SCAN", "program": "our DFT code", "energy_above_hull_meV_per_atom": 0, "magnetic_order": "none"}, "notes_on_the_results": {"notes": ["No conductivity was calculated, since the Boltzmann equation needs every phonon to be real.", "There are imaginary modes at 4 of the 8 wavevectors that were calculated. The lowest calculated mode is 30i cm⁻¹ at Γ. It has 93% of its kinetic energy on O. O moves furthest. So the crystal would distort at 0 K, unless zero-point motion prevents it. Heat can make such a structure stable, which harmonic phonons can't show."]}, "run_times": {"this_property": ["Our DFT code, r²SCAN single point, 201 runs: from 13 s (52 atoms, 32 k-points) to 2.5 min (104 atoms, 16 k-points) on 16 vCPUs, summing to 3.8 h.", "Our DFT code, r²SCAN DFPT permittivity and Born charges with their ground state (52 atoms, 12 k-points, further k-points of its own for the field's response): 27 s on 16 vCPUs (AMD EPYC).", "phonopy, phonon spectrum and thermal properties from given force constants (52 atoms): 13 s on 4 vCPUs (AMD EPYC).", "phonopy, phonon density of states from given force constants (52 atoms): 3 s on 4 vCPUs (AMD EPYC).", "Together these used 61 vCPU-hours."]}}